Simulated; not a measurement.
{"material": "rutile TiO₂ with 1 Nd for Ti and 1 interstitial H in 8 formula units, in the lowest arrangement found, stress-free", "wanted": "its permittivity, soft modes and gap, as a capacitor's dielectric", "series": ["rutile TiO₂ with 1 M for Ti and 1 interstitial H in 8 formula units, in the lowest arrangement found, stress-free: M changes", "rutile TiO₂ with n times 1 Nd for Ti and 1 interstitial H, in the lowest arrangement found, stress-free: the share changes", "rutile TiO₂ with 1 Nd for Ti in 8 formula units, made neutral, in the lowest arrangement found, stress-free: what makes it neutral changes"], "method": "Plane-wave PAW DFT in VASP 6.6.1 (a patched build, r10), at 0 K and without spin, in a neutral periodic cell, Ti₇NdHO₁₆. It has a cutoff of 600 eV, mostly the GW potentials, a correction for Pulay stress, and 16 k-points, moved a quarter of a step off Γ. The 4f shell of Nd is held in the core. The learned potential PET-MAD relaxed all 5 distinct arrangements of the added and missing atoms. It then searched for distortions from 184 shaken starts, and PBEsol relaxed its lowest 2 minima and went on from the lowest. The arrangements had two searches, of which the second and longer favoured symmetric ones, and replaced the first only if PBEsol put it 3 meV per formula unit lower. Each functional relaxed the atoms and the lattice itself, and went on downhill wherever a vibration at Γ was unstable, alone or with a strain, whose stiffness was taken from the learned potential. So only distortions with this cell's period were tried. Force constants are by central differences: along all 72 directions in PBEsol, and along the soft and polar ones (16 in r²SCAN+rVV10 and 21 in the LDA) in the others, with PBEsol's between the rest. Optical permittivities and Born charges are by perturbation theory, which VASP doesn't have for meta-GGAs. So each permittivity that is labelled r²SCAN+rVV10 has that functional's structure and forces, but PBEsol's optical part and Born charges on that structure. For fields of 1 MV/cm, the atoms are relaxed at fixed strain under the field's forces on their zero-field Born charges, with the symmetry that the field leaves. Gaps are on a finer mesh through Γ. A hybrid's is for the r²SCAN+rVV10 structure, as PBEsol's gap there plus the hybrid's change from it on a coarse mesh. The dielectric-dependent hybrid is PBE0 with its share of exact exchange set to 1 over PBEsol's mean optical permittivity there.", "definitions": "Permittivities are relative and at fixed strain, for one domain with classical ions at 0 K, and have no part from moving walls, hopping defects or carriers. a, b and c are the conventional axes of the ideal rutile structure, as this cell deforms them. Where it shears them, values along a, b and c are along the three perpendicular directions that lie nearest to them. A mean is a third of the trace. A numerical range is for every force constant being 0.1 eV/Å² stiffer or softer, and a permittivity is given as over a value where a direction that carries a dipole is too flat to resolve. The permittivity between two fields is the change in electric displacement over the change in field, each applied to the relaxed cell. An axis's soft mode is the lowest transverse vibration that gives at least a tenth of the ions' permittivity along it, or else the one that gives most. Where several give about a tenth, a slight change in the forces can change which that is. A negative frequency is an imaginary one. A polar distortion is one that allows a polarisation which the ions on their ideal sites wouldn't, and may be only a dopant's off-centring. Shifts are from the nearest ideal sites, less the anions' mean shift. Their polarisation has no part from the electrons, and includes that of the atoms that move around a dopant or vacancy, which isn't ferroelectricity. Space groups hold within 0.012 Å, and coordinations are Hoppe's effective ones. A cell's framework is the bonds of the cations on Ti's sites, up to 1.3 times each one's mean length. The cell counts as its phase while it keeps most of the ideal framework's bonds, gains few others, and keeps roughly its shape, so it may be tilted, distorted, or rebuilt around a dopant.", "known_errors": ["Against measurements, where the first method is judged by marks that were set beforehand. In these checks alone, a cell with any polar distortion counts as having a 1/ε of 0, since none of the measured crystals is ferroelectric.", "1/ε of rutile, anatase, SnO₂ and GeO₂ at room temperature, in r²SCAN+rVV10, PBEsol and the LDA: 7 values are off by a mean 27%, 31% and 21%, or with signs −23%, −31% and −19% (mark 20%). That misses.", "1/ε of rutile, titanates and BaZrO₃ under 50 K, in r²SCAN+rVV10, PBEsol and the LDA: 6 values are off by a mean 32%, 49% and 31%, or with signs −27%, −49% and −2.7% (mark 20%). That misses.", "1/ε between undoped oxides or their axes, in r²SCAN+rVV10, PBEsol and the LDA: 20 changes are off by 23%, 24% and 26% of their mean size (mark 50%); the sign is right in 20, 20 and 20 of 20 (mark 80%). That passes. Scored again afterwards, with each polar cell's own permittivity: 20 changes are off by 24%, 26% and 26% of their mean size; the sign is right in 20, 19 and 20 of 20.", "1/ε with doping or alloying, in rutile, perovskites and MgO, where Al in rutile has only a sign, in r²SCAN+rVV10, PBEsol and the LDA: 7 changes are off by 132%, 122% and 136% of their mean size (mark 50%); the sign is right in 8, 5 and 7 of 10 (mark 80%). That misses. Scored again afterwards, with each polar cell's own permittivity: 7 changes are off by 62%, 72% and 63% of their mean size; the sign is right in 8, 6 and 7 of 10.", "SrTiO₃'s permittivity between ±1 MV/cm at room temperature, from a fit that is probably extrapolated, and which of two directions in rutile a field lowers more, in r²SCAN+rVV10, PBEsol and the LDA: 1 value is off by 39%, 54% and 17%, or with signs 39%, 54% and 17% (mark 30%); the sign is right in 1, 1 and 1 of 1 (mark 100%). That misses.", "Undoped oxides' soft modes at room temperature, in r²SCAN+rVV10, PBEsol and the LDA: 11 values are off by a mean 17%, 27% and 15%, or with signs −14%, −27% and −9% (mark 15%). That misses.", "Undoped oxides' lattice constants at room temperature, in r²SCAN+rVV10, PBEsol and the LDA: 12 values are off by a mean 0.2%, 0.3% and 1.2%, or with signs −0.2%, −0.3% and −1.2% (mark 0.5%). That passes.", "Undoped oxides' optical permittivity, which for the first method is PBEsol's on its structure, in r²SCAN+rVV10, PBEsol and the LDA: 7 values are off by a mean 15%, 16% and 15%, or with signs 15%, 16% and 15% (mark 10%). That misses.", "Undoped oxides' gaps, mostly optical ones, in HSE06, the dielectric-dependent hybrid, r²SCAN+rVV10, PBEsol and the LDA: 18 values are off by a mean 8%, 6%, 29%, 42% and 40%, or with signs −2.6%, 3.0%, −29%, −42% and −40% (mark 10%); 11 changes are off by 38%, 20%, 38%, 48% and 43% of their mean size (mark 50%); the sign is right in 10, 11, 10, 9 and 10 of 11 (mark 80%). That passes.", "Undoped rutile TiO₂ is much too soft here. Its permittivity in r²SCAN+rVV10 is about 270 along a and 440 along c, against a measured 90 and 167 at room temperature, and 115 and 251 at 4 K (Samara and Peercy). So it probably turns polar too readily with strain or dopants. In PBEsol even the stress-free crystal distorts, by its vibration at (½, ½, ¼), which the real one doesn't.", "A ferroelectric cell's permittivity is that of one frozen domain. So a dopant or strain that makes it more polar can lower it here, and yet raise it at room temperature, by bringing the Curie point nearer. No such permittivity has a check against measurements.", "A finer k-mesh moved a soft mode's force constant by up to 0.1 eV/Å² in rutile, anatase and SrTiO₃, which is about 3% of a permittivity of 100, and 30% of one of 1,000. Equivalent axes can differ by as much. Four cases were repeated whole on finer meshes, which moved their gaps by under 1%.", "In the first 63 repeats in Quantum ESPRESSO, with other potentials, PBEsol's 1/ε differed by a median 3%. Soft crystals differed more: KTaO₃'s permittivity was about 330 here and 2,500 there, and BaO's 109 and 75.", "A doped cell is one arrangement, and not an average over them. So the arrangement, and the cell's shape, can decide the sign of a change, and of a trend with the share.", "The learned potential slightly favours polar forms. Of the first 135 cells that were searched again from another seed, two ended lower, by 1 and 4 meV per formula unit. "], "doubts": ["Some of these results are doubtful; see the notes after them."], "static_permittivity_along_a_b_c": {"r²SCAN+rVV10": [44.8, 40.4, 56.6], "PBEsol": [41.5, 37.5, 56.3], "LDA": [47.3, 41.0, 59.8]}, "mean_static_permittivity": {"r²SCAN+rVV10": 47.3, "PBEsol": 45.1, "LDA": 49.4}, "principal_static_permittivities": {"r²SCAN+rVV10": [21.8, 53.8, 66.1], "PBEsol": [19.0, 53.4, 62.8], "LDA": [26.0, 55.3, 66.8]}, "optical_permittivity_along_a_b_c": {"PBEsol on the r²SCAN+rVV10 structure": [5.89, 5.93, 6.72], "PBEsol": [5.7, 5.74, 6.55], "LDA": [6.15, 6.19, 6.92]}, "along c (the most polarisable axis in PBEsol)": {"static_permittivity's_numerical_range": {"r²SCAN+rVV10": [55.0, 58.3], "PBEsol": [54.6, 58.2], "LDA": [58.1, 61.7]}, "permittivity_between_fields_of_±1_MV_per_cm": {"r²SCAN+rVV10": 56.1, "PBEsol": 55.9, "LDA": 59.6}, "polarisation_gained_in_each_field_uC_per_cm2": {"r²SCAN+rVV10": [4.87, 4.89], "PBEsol": [4.9, 4.82], "LDA": [5.12, 5.25]}, "energy_stored_in_each_field_J_per_cm3": {"r²SCAN+rVV10": [2.41, 2.43], "PBEsol": [2.43, 2.38], "LDA": [2.54, 2.62]}}, "soft_mode_along_a_b_c_per_cm": {"r²SCAN+rVV10": [217, 217, 121], "PBEsol": [212, 212, 119], "LDA": [58, 216, 116]}, "its_share_of_the_ions'_permittivity": {"r²SCAN+rVV10": [0.33, 0.47, 0.34], "PBEsol": [0.21, 0.23, 0.39], "LDA": [0.11, 0.42, 0.33]}, "the_cell's_lowest_and_highest_optical_vibration_per_cm": {"PBEsol": [62, 3341]}, "gap_eV": {"r²SCAN+rVV10": 2.78, "PBEsol": 2.51, "LDA": 2.31, "HSE06": 3.98, "dielectric-dependent hybrid": 3.89}, "dielectric-dependent_hybrid's_share_of_exact_exchange": 0.162, "space_group": {"r²SCAN+rVV10": "P1, whose arrangement is itself polar", "PBEsol": "P1, whose arrangement is itself polar", "LDA": "P1, whose arrangement is itself polar"}, "a_b_c_A": {"r²SCAN+rVV10": [4.828, 4.728, 3.045], "PBEsol": [4.89, 4.771, 3.028], "LDA": [4.764, 4.634, 3.015]}, "angles_deg": {"r²SCAN+rVV10": [89.4, 89.6, 84.6], "PBEsol": [89.2, 89.3, 83.1], "LDA": [89.5, 89.7, 85.7]}, "volume_per_formula_unit_A3": {"r²SCAN+rVV10": 34.6, "PBEsol": 35.06, "LDA": 33.18}, "mean_polar_shift_of_Ti_along_a_b_c_A": {"r²SCAN+rVV10": [0.079, 0.093, 0.007], "PBEsol": [0.084, 0.096, -0.001], "LDA": [0.072, 0.086, 0.011]}, "polarisation_of_the_ions'_shifts_by_formal_charges_uC_per_cm2": {"r²SCAN+rVV10": 23.1, "PBEsol": 24.5, "LDA": 21.9}, "what_explains_them_in_r²SCAN+rVV10": {"by_element": {"Ti": {"mean_bond_A": 1.925, "shortest_bond_A": 1.801, "coordination": 5.2, "largest_shift_A": 0.41, "mean_PBEsol_born_charge_along_a_b_c_e": [5.4, 5.39, 6.44]}, "Nd": {"mean_bond_A": 2.324, "shortest_bond_A": 2.246, "coordination": 6.1, "largest_shift_A": 0.34, "mean_PBEsol_born_charge_along_a_b_c_e": [4.15, 4.32, 5.0]}, "O": {"largest_shift_A": 0.49, "mean_PBEsol_born_charge_along_a_b_c_e": [-2.65, -2.68, -3.15]}, "H": {"mean_bond_A": 0.976, "shortest_bond_A": 0.976, "coordination": 1.0, "largest_shift_A": 0.25, "mean_PBEsol_born_charge_along_a_b_c_e": [0.41, 0.9, 0.31]}}, "framework's_bonds": {"ideal": 48, "lost": 3, "new": 1}, "valence_edge": {"over_the_mean_potential_at_the_oxygen_cores_eV": 122.49, "elements'_shares": {"O": 0.98}}, "conduction_edge": {"over_the_mean_potential_at_the_oxygen_cores_eV": 125.27, "elements'_shares": {"Ti": 0.94, "O": 0.05}}}, "changes": {"from": "rutile TiO₂, stress-free", "1000 over the mean static permittivity": {"r²SCAN+rVV10": 18.1, "PBEsol": 20.1, "LDA": 16.2, "methods_agree_on_the_sign": "yes"}, "the permittivity between fields of ±1 MV/cm along the most polarisable axis": {"r²SCAN+rVV10": -247.9, "PBEsol": -359.1, "LDA": -212.4, "methods_agree_on_the_sign": "yes"}, "the gap, in eV": {"r²SCAN+rVV10": 0.57, "PBEsol": 0.64, "LDA": 0.47, "HSE06": 0.58, "dielectric-dependent hybrid": 0.89, "methods_agree_on_the_sign": "yes"}}, "r²SCAN+rVV10_structure": {"cell_A": [[5.046, 4.948, 0.041], [4.6, -4.496, -0.005], [-4.846, -0.256, -6.108]], "fractional_positions": {"Ti": "0.4018 0.8890 0.7708; 0.1252 0.6302 0.2483; 0.8693 0.3548 0.7280; 0.6422 0.1169 0.2552; 0.0415 0.9934 0.9855; 0.7988 0.7376 0.4956; 0.4511 0.4974 0.0171", "Nd": "0.2652 0.2956 0.5022", "O": "0.3883 0.1902 0.7889; 0.3781 0.6212 0.8219; 0.0508 0.7388 0.4902; 0.4057 0.7105 0.5073; 0.0643 0.3053 0.1768; 0.1154 0.9024 0.2123; 0.1883 0.4910 0.0053; 0.8732 0.0575 0.7346; 0.8881 0.6738 0.7422; 0.5857 0.2498 0.5022; 0.9309 0.2388 0.4979; 0.6336 0.4304 0.2622; 0.3121 0.0236 0.0173; 0.6828 0.9861 0.0082; 0.6216 0.8190 0.2647; 0.7960 0.5250 0.9844", "H": "0.7619 0.6716 0.9810"}}, "notes_on_the_results": {"doubts": ["The rutile cell is partly rebuilt, since its framework has 1 bond that the ideal phase lacks.", "In r²SCAN+rVV10, PBEsol and the LDA the cell is polar, so its permittivity may be a frozen ferroelectric's, and far from that at room temperature."]}, "run_times": ["a search with the learned potential PET-MAD, 2 runs (25 atoms): 119 to 228 s each on 16 vCPUs (AMD EPYC, Intel Xeon).", "a search with the learned potential PET-MAD, 2 runs (25 atoms): 147 to 220 s each on 32 vCPUs (AMD EPYC, Intel Xeon).", "PBEsol relaxation in VASP, 6 runs (25 atoms): 200 to 1,051 s each on 16 vCPUs (AMD EPYC, Intel Xeon).", "PBEsol forces on displaced atoms in VASP, 18 runs (25 atoms): 881 to 1,591 s each on 16 vCPUs (AMD EPYC, Intel Xeon).", "r²SCAN+rVV10 relaxation in VASP, 3 runs (25 atoms): 780 to 1,208 s each on 16 vCPUs (AMD EPYC, Intel Xeon).", "PBEsol permittivity and Born charges by perturbation theory in VASP, 3 runs (25 atoms): 657 to 1,410 s each on 16 vCPUs (AMD EPYC).", "r²SCAN+rVV10 forces on displaced atoms in VASP, 15 runs (25 atoms): 678 to 1,421 s each on 16 vCPUs (AMD EPYC, Intel Xeon).", "r²SCAN+rVV10 relaxation under constant forces in VASP, 2 runs (25 atoms): 1,185 to 1,296 s each on 16 vCPUs (AMD EPYC).", "r²SCAN+rVV10 levels on a fine mesh in VASP (25 atoms): 432 s on 16 vCPUs (AMD EPYC).", "PBEsol relaxation under constant forces in VASP, 2 runs (25 atoms): 267 to 269 s each on 16 vCPUs (AMD EPYC).", "PBEsol levels on a fine mesh in VASP, 3 runs (25 atoms): 224 to 432 s each on 16 vCPUs (AMD EPYC, Intel Xeon).", "LDA relaxation in VASP, 2 runs (25 atoms): 330 to 812 s each on 16 vCPUs (AMD EPYC).", "LDA forces on displaced atoms in VASP, 9 runs (25 atoms): 158 to 1,105 s each on 16 vCPUs (AMD EPYC, Intel Xeon).", "LDA permittivity and Born charges by perturbation theory in VASP (25 atoms): 1,145 s on 16 vCPUs (AMD EPYC).", "LDA relaxation under constant forces in VASP, 2 runs (25 atoms): 327 to 441 s each on 16 vCPUs (AMD EPYC).", "LDA levels on a fine mesh in VASP (25 atoms): 224 s on 16 vCPUs (AMD EPYC).", "HSE06 single point in VASP, 2 runs (25 atoms): 587 to 630 s each on 32 vCPUs (AMD EPYC, Intel Xeon).", "dielectric-dependent hybrid single point in VASP (25 atoms): 797 s on 32 vCPUs (AMD EPYC)."]}